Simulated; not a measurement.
{"formula": "Ti4CN3", "space_group": "Pm-3m", "property": "phonon spectrum", "method": {"name": "harmonic phonons by finite displacements in r²SCAN", "program": "The DFT code for the forces and phonopy 4.13 for the interpolation, with our own scripts for the force constants and sums", "known_error": "In our tests on crystals that r²SCAN makes metals without moments, the entropy at 298 K was typically 2% from the measured one and at worst 13% too low (13 crystals), the highest optical frequency at Γ, without any longitudinal shift, typically 4% and at worst 14% (14), and the zone's boundary wasn't tested."}, "notes": ["The force constants are from frozen waves at 5 distinct wavevectors, on a superlattice that is at least 12 Å across.", "The electrons are smeared by 0.15 eV, which weakens any anomaly that comes from the Fermi surface.", "The sums over the modes are given whether or not the crystal survives to each temperature, and leave out anharmonicity, thermal expansion and the electrons' part.", "The k-points can move a metal's low modes far: in our tests a denser mesh raised one by half in one metal, and made a large imaginary one real in another.", "An instability that the Fermi surface causes between the calculated wavevectors could be missed, as could a weak one to a uniform strain.", "The Debye temperature is that of a Debye spectrum with the same mean frequency, and can lie far from the usual one, which rests on the sound waves.", "The dispersion's lines are in the reciprocal axes of the conventional cell, and run from Γ up to the wave that doubles the primitive cell. A point with * is interpolated, which is least sure for the lowest branches, and can make a real mode imaginary."], "structure": {"cell": {"a": 4.254}, "sites": [["Ti", "1a", 0, 0, 0], ["Ti", "3c", 0, 0.5, 0.5], ["C", "1b", 0.5, 0.5, 0.5], ["N", "3d", 0.5, 0, 0]], "relaxed_in": "r²SCAN", "starting_structure": "an ordered model of a disordered alloy, made by putting other elements into a structure from the Materials Project or the Crystallography Open Database and relaxing it with the learned potential PET-OMat"}, "values": {"has_imaginary_modes": false, "highest_frequency_cm-1": 692, "optical_frequencies_at_gamma_cm-1": [278, 278, 278, 284, 284, 284, 332, 332, 332, 512, 512, 512, 528, 528, 528, 537, 537, 537, 618, 618, 618], "frequencies_at_zone_boundary_cm-1": {"M": [158, 174, 174, 233, 264, 264, 264, 273, 273, 279, 327, 355, 501, 511, 511, 526, 545, 546, 546, 562, 572, 599, 662, 662], "R": [165, 165, 165, 187, 187, 187, 248, 248, 334, 334, 334, 382, 520, 520, 544, 544, 544, 547, 547, 547, 589, 692, 692, 692], "X": [184, 188, 207, 207, 211, 211, 251, 272, 299, 299, 316, 316, 507, 507, 517, 517, 529, 529, 540, 546, 550, 605, 605, 647]}, "dispersion_cm-1": {"(ζ, 0, 0)": {"ζ = 0": [0, 0, 0, 278, 278, 278, 284, 284, 284, 332, 332, 332, 512, 512, 512, 528, 528, 528, 537, 537, 537, 618, 618, 618], "ζ = 1/8*": [49, 49, 105, 272, 275, 280, 280, 288, 288, 329, 331, 331, 514, 514, 517, 527, 527, 532, 537, 537, 538, 616, 616, 621], "ζ = 1/4*": [98, 98, 181, 247, 251, 277, 277, 296, 296, 316, 327, 327, 514, 514, 526, 526, 526, 535, 535, 541, 542, 612, 612, 631], "ζ = 3/8*": [152, 152, 203, 206, 236, 254, 254, 292, 299, 299, 320, 320, 509, 509, 521, 521, 531, 531, 535, 546, 548, 608, 608, 642], "ζ = 1/2": [184, 188, 207, 207, 211, 211, 251, 272, 299, 299, 316, 316, 507, 507, 517, 517, 529, 529, 540, 546, 550, 605, 605, 647]}, "(ζ, ζ, 0)": {"ζ = 0": [0, 0, 0, 278, 278, 278, 284, 284, 284, 332, 332, 332, 512, 512, 512, 528, 528, 528, 537, 537, 537, 618, 618, 618], "ζ = 1/8*": [70, 84, 141, 267, 271, 279, 284, 288, 291, 326, 330, 334, 516, 517, 520, 527, 531, 532, 535, 536, 541, 615, 619, 622], "ζ = 1/4*": [142, 144, 228, 237, 249, 262, 288, 295, 295, 313, 323, 343, 516, 523, 524, 531, 532, 534, 543, 545, 554, 608, 629, 635], "ζ = 3/8*": [164, 189, 191, 217, 238, 272, 277, 283, 286, 306, 318, 349, 508, 515, 520, 525, 538, 543, 547, 557, 566, 601, 650, 653], "ζ = 1/2": [158, 174, 174, 233, 264, 264, 264, 273, 273, 279, 327, 355, 501, 511, 511, 526, 545, 546, 546, 562, 572, 599, 662, 662]}, "(ζ, ζ, ζ)": {"ζ = 0": [0, 0, 0, 278, 278, 278, 284, 284, 284, 332, 332, 332, 512, 512, 512, 528, 528, 528, 537, 537, 537, 618, 618, 618], "ζ = 1/8*": [98, 98, 168, 271, 272, 272, 275, 290, 290, 329, 329, 340, 519, 519, 523, 531, 532, 532, 535, 535, 545, 617, 621, 621], "ζ = 1/4": [173, 173, 238, 244, 244, 246, 275, 275, 293, 339, 339, 363, 526, 526, 535, 535, 539, 543, 543, 544, 562, 631, 640, 640], "ζ = 3/8*": [186, 186, 197, 203, 204, 204, 256, 256, 335, 338, 338, 376, 524, 524, 542, 542, 544, 546, 546, 550, 579, 671, 674, 674], "ζ = 1/2": [165, 165, 165, 187, 187, 187, 248, 248, 334, 334, 334, 382, 520, 520, 544, 544, 544, 547, 547, 547, 589, 692, 692, 692]}}, "density_of_states": {"bin_width_cm-1": 40, "percent_of_modes": [0, 0, 1, 2, 8, 9, 11, 9, 9, 1, 0, 0, 6, 29, 2, 7, 5, 0]}, "mean_frequency_cm-1": 409, "mean_frequency_by_element_cm-1": {"Ti": 268, "C": 615, "N": 529}, "debye_temperature_of_the_mean_frequency_K": 785, "widest_gap_cm-1": 119, "branch_groups": [{"branches": 12, "range_cm-1": [0, 382], "kinetic_energy_percent": {"Ti": 97}}, {"branches": 9, "range_cm-1": [501, 589], "kinetic_energy_percent": {"N": 93}}, {"branches": 3, "range_cm-1": [599, 692], "kinetic_energy_percent": {"C": 87, "N": 12}}], "zero_point_energy_meV_per_atom": 76.1, "vibrational_free_energy_meV_per_atom": {"50 K": 76, "100 K": 76, "200 K": 70, "298 K": 59, "600 K": -10, "1000 K": -157}, "vibrational_entropy_J_per_K_mol_atoms": {"50 K": 0.2, "100 K": 2.0, "200 K": 8.1, "298 K": 14.3, "600 K": 28.8, "1000 K": 40.9}, "isochoric_heat_capacity_J_per_K_mol_atoms": {"50 K": 0.8, "100 K": 5.0, "200 K": 13.2, "298 K": 17.9, "600 K": 22.8, "1000 K": 24.1}, "isochoric_specific_heat_at_298_K_J_per_g_K": 0.585, "mean_on_site_force_constant_N_per_m": {"Ti": 219, "C": 272, "N": 234}, "rms_displacement_along_one_axis_at_298_K_Å": {"Ti": 0.056, "C": 0.056, "N": 0.057}, "rms_displacement_along_one_axis_at_0_K_Å": {"Ti": 0.038, "C": 0.049, "N": 0.049}}, "ground_state": {"method": "r²SCAN", "program": "dft", "energy_above_hull_meV_per_atom": 5, "magnetic_order": "none"}, "notes_on_the_results": {"notes": ["The zone's boundary is listed only where a wave doubles the cell. The softest mode there has 100% of its kinetic energy on Ti. Ti moves furthest."]}, "run_times": {"this_property": ["r²SCAN single point (8 atoms, 1,024 k-points): 5 s on 4 vCPUs (AMD EPYC).", "r²SCAN single point, 13 runs: from 15 s (8 atoms, 1,024 k-points) to 85 s (32 atoms, 256 k-points) on 16 vCPUs (AMD EPYC), summing to 7.7 min.", "phonopy, phonon spectrum and thermal properties from given force constants (8 atoms): 2 s on 4 vCPUs (AMD EPYC).", "phonopy, phonon density of states from given force constants (8 atoms): 2 s on 4 vCPUs (AMD EPYC).", "phonopy, phonon dispersion from given force constants (8 atoms): 2 s on 4 vCPUs (AMD EPYC).", "Together these used 2.1 vCPU-hours."]}}